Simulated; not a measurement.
{"formula": "CaCO3", "space_group": "P-1", "property": "refractive index and optical absorption", "method": {"name": "r²SCAN by independent particles, moved to HSE06's gap, without excitons, local fields, phonons or spin–orbit coupling", "program": "dft", "known_error": "In our tests on 54 crystals with direct gaps over 1.2 eV, it missed the refractive index measured below the gap by 3% on average, while Abbe numbers were about a quarter too high, and absorption near the edge was often only half the measured."}, "notes": ["Local fields, which are strong in a molecule or a molecular ion, would lower the index most along its bonds, and can halve the birefringence, though they hardly changed a carbonate's.", "The onsets share the error of HSE06's gap. In our tests on 19 crystals other than halides to which it gave over 6 eV, HSE06 missed the measured gap, mostly an edge of absorption, by 0.65 eV on average, and was usually too narrow.", "Coordinates of k are in the reciprocal axes of the conventional cell.", "The remaining notes are on the crystal's structure and ground state.", "The gap in r²SCAN is typically 20 to 30% too narrow, by our tests."], "values": {"refractive_index_at_long_wavelengths": 1.64, "electronic_permittivity": 2.71, "refractive_index_at_589_nm": 1.66, "refractive_index_at_589_nm_by_polarisation": {"at 58° from a": 1.54, "at 38° from c": 1.7, "at 32° from a": 1.73}, "birefringence_at_long_wavelengths": 0.178, "birefringence_at_589_nm": 0.186, "abbe_number": 66, "onset_of_direct_absorption_at_1_per_μm_eV": 7.37, "onset_above_band_gap_eV": 0.27, "onset_of_direct_absorption_at_10_per_μm_eV": 8.35, "direct_absorption_at_589_nm_per_μm": 0, "efficiency_of_an_ideal_solar_cell_0.5_μm_thick_by_direct_absorption_percent": 0.0}, "measured": ["Measured on CaCO3 (R-3c): electronic permittivity 2.63 (in the basal plane, infrared reflectance).", "Measured on CaCO3 (calcite, R-3c): electronic permittivity 2.182 (along c, extrapolated from visible refractive index, refractive index dispersion).", "Measured on CaCO3 (calcite): refractive index 1.658 (at 589 nm, one index of a birefringent crystal).", "Measured on CaCO3 (calcite, R-3c): size of the birefringence 0.17 (at 589 nm).", "Measured on CaCO3 (R-3c): size of the birefringence 0.172 (chalk pigment).", "Measured on CaCO3 (calcite, R-3c): size of the birefringence 0.172 (at 589 nm)."], "structure": {"cell": {"a": 6.211, "b": 6.416, "c": 6.429, "alpha": 94.12, "beta": 105.74, "gamma": 106.44}, "sites": [["Ca", "2i", 0.0409, 0.2642, 0.3273], ["Ca", "2i", 0.4521, 0.8081, 0.222], ["C", "2i", 0.0105, 0.2408, 0.7767], ["C", "2i", 0.4795, 0.2691, 0.2649], ["O", "2i", 0.0431, 0.7717, 0.0467], ["O", "2i", 0.0837, 0.6494, 0.3629], ["O", "2i", 0.1422, 0.1372, 0.7227], ["O", "2i", 0.3802, 0.1372, 0.3802], ["O", "2i", 0.389, 0.7958, 0.8329], ["O", "2i", 0.438, 0.45, 0.2477]], "relaxed_in": "r²SCAN", "starting_structure": "a calculated one from the Materials Project"}, "ground_state": {"method": "r²SCAN", "program": "dft", "energy_above_hull_meV_per_atom": 0, "magnetic_order": "none"}, "notes_on_the_results": {"notes": ["Every transition is moved up by 1.35 eV, which makes the least direct gap 7.16 eV, as in HSE06. The band gap in HSE06 is 7.10 eV, and without phonons nothing is absorbed between the two.", "The transition across r²SCAN's least direct gap, at a point near k = (0.17, 0.18, 0.24), is forbidden or nearly so: its Kane energy 2|p|²/m is under 0.01 eV. The first transition at that point whose mean Kane energy is 1 eV or more lies 1.83 eV higher.", "Some polarisation reaches 1 per μm at 7.32 eV, and at 7.56 eV all of them do, a spread of 0.23 eV. The first polarisation lies at 27° from a and the last at 61° from c, 89° apart.", "Up to 14 eV, the mean ε₂, smoothed, has peaks of 0.34 at 7.8 eV and 5.1 at 9.1 eV."]}, "run_times": {"this_property": ["HSE06 single point with band energies (20 atoms, 3×3×3 k-mesh, bands at 10 k-points): 22 s on 16 vCPUs (AMD EPYC).", "r²SCAN single point with independent-particle optics, 2 runs (20 atoms, 96 k-points): 13 s (1 k-point for the optics, 58 empty bands) and 3.9 min (78 empty bands) on 16 vCPUs (AMD EPYC).", "Together these used 71 vCPU-minutes."]}}